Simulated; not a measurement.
{"formula": "NaBa3TaO6", "space_group": "R-3c", "property": "point defect", "of": {"defect": "Fe on Ta's site"}, "method": {"name": "r²SCAN supercell at one k-point, searched from several starting structures in PBEsol, corrected for its size, and set against HSE06's band edges", "program": "VASP 6.6.1, with our DFT code for the band edges and the permittivity, and pydefect 0.10.1 for the correction", "known_error": "Twenty-nine levels of Ti to Cu, nearly all in tetrahedral semiconductors, were 0.2 eV from measured ones on average, but both in gaps of over 3.5 eV were 0.8 too high; formation energies were 0.5 eV off for Schottky and Frenkel pairs, nearly all in halides, and a like calculation of neutral oxygen vacancies was 0.8 eV off."}, "notes": ["Charges from +3 to −4 were calculated, in a supercell of 66 atoms whose images lie 10.3 Å apart. There, at one mean-value k-point, away from Γ, VASP relaxed 37 defect structures with PBEsol, and then, with r²SCAN, the best at each charge that the defect held. A relaxation stops, often at its first step in the second functional, once it is predicted to gain under 4 meV more in the first or 8 meV in the second, and that gain is counted. One that runs out of steps may have up to 50 meV left. The size correction (after Kumagai and Oba) uses a static permittivity of 15 to 22 by axis.", "Only the nearest neighbours are listed, so longer bonds may be left out.", "The remaining notes are on the crystal's structure and ground state.", "In a wide-gap oxide of Ti, V, Nb, Ta, Mo or W, the gap in r²SCAN is typically 0 to 15% below the measured edge of absorption, by our tests."], "caution": "Some of these results are doubtful; see the notes after them.", "values": {"stable_charges": null, "transition_levels": null, "formation_energy_with_fermi_level_at_valence_band_top_eV": null, "formation_energy_with_fermi_level_in_mid_gap_eV": null}, "structure": {"cell": {"a": 10.296, "c": 11.936}, "sites": [["Na", "6a", 0, 0, 0.25], ["Ba", "18e", 0.3513, 0, 0.25], ["Ta", "6b", 0, 0, 0], ["O", "36f", 0.0202, 0.1683, 0.4021]], "relaxed_in": "r²SCAN", "starting_structure": "a calculated one from the Materials Project"}, "ground_state": {"method": "r²SCAN", "program": "our DFT code", "energy_above_hull_meV_per_atom": 0, "magnetic_order": "none"}, "notes_on_the_results": {"notes": ["The band edges are HSE06's, by our DFT code, 4.9 eV apart. Aligned by the mean electrostatic potential, HSE06's valence-band top lies 0.72 eV below r²SCAN's, and its conduction-band bottom 0.35 eV above r²SCAN's, whose gap is 3.85 eV with the supercell's settings. These values leave out spin–orbit coupling, which hardly changes the ground state's gap. Unless it is said below, a deep level stays put while those edges move, so its depth changes by that edge's shift.", "The defect's levels aren't settled, since at a charge of +3 a run didn't finish or didn't settle.", "The study goes on without counting those runs of the defect, so none of the numbers below is settled. As the Fermi level rises through the gap, the defect's charge goes from +1 to 0, then −1, then −2, then −3. (+1/0) lies 0.78 eV above the valence-band top and 4.14 eV below the conduction-band bottom. (0/−1) lies 2.42 eV above the valence-band top and 2.50 eV below the conduction-band bottom. (−1/−2) lies 2.73 eV above the valence-band top and 2.20 eV below the conduction-band bottom. (−2/−3) lies 4.42 eV above the valence-band top and 0.50 eV below the conduction-band bottom.", "At a charge of −3, with four unpaired electrons and 91% of the atoms' spin on one Fe, it has 6 O at 2.11 to 2.25 Å, where Ta had 6 O at 2.01 Å. At a charge of −2, with five unpaired electrons and 84% of the atoms' spin on one Fe, it has 6 O at 2.10 Å, where Ta had 6 O at 2.01 Å. At a charge of −1, with four unpaired electrons and 87% of the atoms' spin on one Fe, it has 6 O at 1.90 to 2.23 Å, where Ta had 6 O at 2.01 Å. At a charge of 0, with three unpaired electrons and 92% of the atoms' spin on one Fe, it has 6 O at 1.91 Å, where Ta had 6 O at 2.01 Å. At a charge of +1, with four unpaired electrons and 68% of the atoms' spin on one Fe, it has 6 O at 1.89 Å, where Ta had 6 O at 2.01 Å.", "Formation energy, not settled: 0.21 eV with the Fermi level in mid-gap (−0.53 eV at the valence-band top and −4.95 eV at the conduction-band bottom), under the conditions of growth that favour the defect most, with chemical potentials, counted from the elements at 0 K, of −3.95 eV for Fe and −10.95 eV for Ta, in equilibrium with solid NaBa₃FeO₆ (structure by analogy). Where the energy is below zero, the defect would form until it had moved the Fermi level.", "At a charge of 0 the defect can capture an electron from the conduction-band bottom, which frees 2.50 eV. Its luminescence isn't settled, since its levels aren't, so these numbers are only for information. The atoms then move, by 3.1 amu^½ Å in mass-weighted distance, and give 1.17 eV to phonons, so the emission peaks at 1.33 eV. Of that relaxation, 0.35 eV is the correction for the cell's size, mostly for the ions' polarisation beyond it. The motion and its forces are only those within the cell. By the forces that set off that motion, the phonons' mean energy is 63 meV, and so the Huang–Rhys factor is 19. That makes the band 0.64 eV wide at half its height in the cold, and 0.70 eV at 300 K. The two states' parabolas cross 0.38 eV up, which is the classical barrier to capture without light. Any error in HSE06's gap passes into these energies.", "At a charge of +3 at least one starting structure didn't settle, or rearranged the whole cell, and is left out. Where Fe has a partly filled d or f shell, its levels are less sure, since r²SCAN misplaces such a shell. At a charge of +3 a state with two unpaired electrons lay lowest in PBEsol, but had some of its charge in a band. So the one that was kept, with no unpaired electrons, may be an excited state, and that charge more stable than it seems."]}, "run_times": {"this_property": ["Our DFT code, r²SCAN single point (22 atoms, 32 k-points): 14 s on 4 vCPUs (Intel Xeon).", "Our DFT code, HSE06 single point with band energies (22 atoms, 3×3×3 k-mesh, bands at 1 k-point): 92 s on 16 vCPUs (Intel Xeon).", "Our DFT code, r²SCAN single point with band energies (22 atoms, 54 k-points, bands at 4 k-points): 16 s on 4 vCPUs (Intel Xeon).", "Our DFT code, r²SCAN DFPT Γ-point phonons, permittivity and Born charges with their ground state (22 atoms, 32 k-points, further k-points of its own for the field's response): 48 s on 16 vCPUs (AMD EPYC).", "pydefect, finite-size charge corrections, 43 runs: 1 to 4 s each on 4 vCPUs, summing to 1.7 min.", "Its runs, timed or not, include those on the perfect crystal, and any on an element, but not those behind its hull of competing phases."]}}